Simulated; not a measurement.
{"formula": "BaAg", "space_group": "Pnma", "property": "pair of antisites", "of": {"defect": "Ag and Ba on each other's sites", "charge": 0}, "method": {"name": "r²SCAN supercell, relaxed in a fixed cell", "program": "dft", "known_error": "It wasn't checked against measurement; in our tests larger cells changed it by up to 0.52 eV, and may change it by more where the two atoms aren't neighbours or leave their sites."}, "notes": ["Two nearby atoms of unlike elements, from among Ag and Ba, were exchanged in a supercell of 48 atoms that repeats every 11.0 Å, and all atoms were relaxed in the fixed cell."], "structure": {"cell": {"a": 8.749, "b": 4.976, "c": 6.641}, "sites": [["Ba", "4c", 0.1813, 0.25, 0.1308], ["Ag", "4c", 0.033, 0.25, 0.6129]], "relaxed_in": "r²SCAN", "starting_structure": "a measured one from the Crystallography Open Database"}, "values": {"energy_to_exchange_two_nearby_atoms_eV": 2.55}, "ground_state": {"method": "r²SCAN", "program": "dft", "energy_above_hull_meV_per_atom": 0, "magnetic_order": "none"}, "notes_on_the_results": {"notes": ["The cheapest pair that stays exchanged is Ag–Ba (6.06 Å), whose exchange takes 2.55 eV.", "The mean distance to the atoms that were nearest to each site goes from 2.96 to 3.54 Å with Ba on Ag's site (2 Ag, which end at 3.41 to 3.67 Å) and from 3.54 to 3.30 Å with Ag on Ba's site (7 Ag, which end at 2.80 to 4.29 Å). Those atoms are each site's nearest before the swap, and needn't be so afterwards. The distances that shorten by 0.4 Å or more, to under 3.6 Å, are 3 Ag–Ag from 3.54 to 2.83 Å, 1 Ag–Ag from 4.74 to 2.85 Å, 1 Ag–Ba from 4.32 to 3.60 Å and 1 Ag–Ag from 3.48 to 3.05 Å. In all, 3 Ag and 1 Ba move by 0.6 to 2.2 Å.", "It has a moment of 0.44 μB.", "One Ba lies 6.7 Å away, about as far as the supercell reaches, yet its bond to one Ag, which is 4.7 Å from the defect, goes from 3.55 to 3.76 Å. So the distortion may be that of the defect and its copies together, and a lone one's may differ. A learned potential (PET-OMat) gave DFT its first guesses. It also pushed the atoms around this pair to look for other minima, and the lowest that it reached in that way led DFT to a higher form. Also relaxed: Ag–Ba (6.07 Å), 0.20 eV higher; Ag–Ba (5.84 Å), 0.26 eV higher; Ag–Ba (6.06 Å) from a pushed guess, 0.29 eV higher; Ag–Ba (6.19 Å), 0.30 eV higher; Ag–Ba (5.89 Å), 0.43 eV higher. That comparison is only on the relaxation's coarser k-points. Ag–Ba (3.48 Å), Ag–Ba (3.68 Å), Ag–Ba (3.53 Å), Ag–Ba (3.55 Å) and Ag–Ba (3.45 Å) don't count, since on relaxing one of the two atoms goes back to its own site. But the exchange of Ag–Ba (3.48 Å) then leaves another defect, with an atom of Ag 2.8 Å from the nearest Ag site. That takes only about 1.3 eV, on the relaxation's k-points and with no further check, so the crystal may disorder more easily than its swap suggests."]}, "run_times": {"this_property": ["The learned potential PET-OMat, relaxations of a supercell with an antisite pair, 2 runs (48 atoms, 5 defect positions): 22 to 90 s each on 16 vCPUs.", "r²SCAN relaxation in a fixed cell, 29 runs (48 atoms, 8 k-points): from 39 s (4 steps) to 6.4 min (spin-polarised, 6 steps) on 16 vCPUs (AMD EPYC), summing to 79 min.", "r²SCAN single point, 34 runs: from 11 s (8 atoms, 576 k-points) to 31 min (48 atoms, 96 k-points, spin-polarised) on 16 vCPUs (AMD EPYC), summing to 2.5 h.", "r²SCAN single point (8 atoms, 48 k-points): 8 s on 4 vCPUs (AMD EPYC).", "Together these used 62 vCPU-hours.", "Its runs, timed or not, include those on the perfect crystal."]}}